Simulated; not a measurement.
{"formula": "C4H14N2O10Te2V2", "space_group": "P-1", "property": "electric field gradients and quadrupole couplings", "method": {"name": "r²SCAN+U+rVV10 (U = 1 eV on V)", "program": "dft", "known_error": "In our tests on 74 crystals, none a known magnet or with a U, 83 quadrupole couplings lay typically 10% from the measured ones, but small ones can be far off, and in four salts with nearly degenerate d orbitals Fe's Mössbauer splittings were mostly 1.6 to 3 times too large."}, "notes": ["The gradients are for atoms at rest. Vzz is the tensor's principal value of largest size. A coupling is the size of eQVzz/h, for the isotope's tabulated quadrupole moment Q (Stone, IAEA, INDC(NDS)-0833, 2021). A site's number counts its element's sites in the structure's order.", "Spin–orbit coupling is left out, which can move the gradients at and beside Te. In our tests it moved some heavy elements' by next to nothing, and Bi's in Bi₂Se₃ by over half.", "Our tests had no ²H, and no ¹⁴N in a molecule. Where water or a CH₃, NH₃ or NH₄ group turns, a measured coupling is an average, and can be far smaller.", "The remaining notes are on the crystal's structure and ground state.", "In our tests on oxides, the gap in r²SCAN with a U missed measured ones by 0.5 eV on average, and was about as often too wide as too narrow."], "caution": "Some of these results are doubtful; see the notes after them.", "values": {"sites": {"N": {"Vzz_1e21_V_per_m2": 2.05, "asymmetry": 0.41, "isotope": "14N", "quadrupole_coupling_size_MHz": 1.01, "highest_NQR_line_MHz": 0.865}, "H1": {"Vzz_1e21_V_per_m2": 2.75, "asymmetry": 0.02, "isotope": "2H", "quadrupole_coupling_size_MHz": 0.19, "highest_NQR_line_MHz": 0.143}, "H2": {"Vzz_1e21_V_per_m2": 2.36, "asymmetry": 0.05, "isotope": "2H", "quadrupole_coupling_size_MHz": 0.163, "highest_NQR_line_MHz": 0.124}, "H3": {"Vzz_1e21_V_per_m2": 3.02, "asymmetry": 0.01, "isotope": "2H", "quadrupole_coupling_size_MHz": 0.209, "highest_NQR_line_MHz": 0.157}, "H4": {"Vzz_1e21_V_per_m2": 2.68, "asymmetry": 0.04, "isotope": "2H", "quadrupole_coupling_size_MHz": 0.185, "highest_NQR_line_MHz": 0.141}, "H5": {"Vzz_1e21_V_per_m2": 2.7, "asymmetry": 0.04, "isotope": "2H", "quadrupole_coupling_size_MHz": 0.186, "highest_NQR_line_MHz": 0.142}, "H6": {"Vzz_1e21_V_per_m2": 2.79, "asymmetry": 0.07, "isotope": "2H", "quadrupole_coupling_size_MHz": 0.193, "highest_NQR_line_MHz": 0.148}, "H7": {"Vzz_1e21_V_per_m2": 2.76, "asymmetry": 0.1, "isotope": "2H", "quadrupole_coupling_size_MHz": 0.191, "highest_NQR_line_MHz": 0.148}, "V": {"Vzz_1e21_V_per_m2": -2.29, "asymmetry": 0.75, "Vzz_axis": "at 36° to its shortest bond (to O)", "isotope": "51V", "quadrupole_coupling_size_MHz": 2.89, "highest_NQR_line_MHz": 0.582}, "C1": {"Vzz_1e21_V_per_m2": -0.74, "asymmetry": 0.72}, "C2": {"Vzz_1e21_V_per_m2": 3.74, "asymmetry": 0.14}, "O1": {"Vzz_1e21_V_per_m2": 7.68, "asymmetry": 0.28, "isotope": "17O", "quadrupole_coupling_size_MHz": 4.75, "highest_NQR_line_MHz": 1.4}, "O2": {"Vzz_1e21_V_per_m2": -1.64, "asymmetry": 0.64, "isotope": "17O", "quadrupole_coupling_size_MHz": 1.02, "highest_NQR_line_MHz": 0.286}, "O3": {"Vzz_1e21_V_per_m2": -3.19, "asymmetry": 0.97, "isotope": "17O", "quadrupole_coupling_size_MHz": 1.98, "highest_NQR_line_MHz": 0.526}, "O4": {"Vzz_1e21_V_per_m2": 12.0, "asymmetry": 0.47, "isotope": "17O", "quadrupole_coupling_size_MHz": 7.44, "highest_NQR_line_MHz": 2.14}, "O5": {"Vzz_1e21_V_per_m2": 8.39, "asymmetry": 0.19, "isotope": "17O", "quadrupole_coupling_size_MHz": 5.19, "highest_NQR_line_MHz": 1.55}, "Te": {"Vzz_1e21_V_per_m2": -52.5, "asymmetry": 0.02}}}, "structure": {"cell": {"a": 5.602, "b": 6.364, "c": 9.428, "alpha": 84.09, "beta": 84.74, "gamma": 80.18}, "sites": [["N", "2i", 0.2008, 0.1706, 0.1644], ["H", "2i", 0.1192, 0.1401, 0.0764], ["H", "2i", 0.0819, 0.286, 0.2183], ["H", "2i", 0.2311, 0.0328, 0.2316], ["H", "2i", 0.2372, 0.4906, 0.9735], ["H", "2i", 0.3305, 0.5858, 0.1255], ["H", "2i", 0.4601, 0.7614, 0.7945], ["H", "2i", 0.4691, 0.8628, 0.9601], ["V", "2i", 0.1738, 0.2556, 0.7139], ["C", "2i", 0.3861, 0.4736, 0.0435], ["C", "2i", 0.4323, 0.2479, 0.114], ["O", "2i", 0.0319, 0.8283, 0.3905], ["O", "2i", 0.1218, 0.1526, 0.877], ["O", "2i", 0.1414, 0.5246, 0.7102], ["O", "2i", 0.3433, 0.4543, 0.4263], ["O", "2i", 0.4845, 0.1515, 0.6556], ["Te", "2i", 0.3226, 0.7194, 0.5063]], "relaxed_in": "r²SCAN+U+rVV10 (U = 1 eV on V)", "starting_structure": "a measured one from the Crystallography Open Database"}, "ground_state": {"method": "r²SCAN+U+rVV10", "program": "dft", "energy_above_hull_meV_per_atom": 170, "magnetic_order": "none"}, "notes_on_the_results": {"notes": ["By Löwdin's projections, V's d orbitals hold 3.25 electrons, and dxy + dx²−y² − (dxz + dyz)/2 − dz² is −0.14, with z along the axis of Vzz. These counts move charge from anions to cations, so they compare only between sites with like neighbours, and to about 0.03 electron. A positive imbalance makes Vzz more positive, but uneven p orbitals, which aren't counted, often outweigh it.", "Where the asymmetry is near 1, Vzz's sign and axis say little."]}, "run_times": {"this_property": ["r²SCAN+U+rVV10 single point with electric field gradients (34 atoms, 120 k-points): 23 s on 16 vCPUs (AMD EPYC).", "r²SCAN+U+rVV10 single point (34 atoms, 120 k-points): 28 s on 16 vCPUs (AMD EPYC).", "Together these used 14 vCPU-minutes."]}}